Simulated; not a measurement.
{"formula": "BaZnO2", "space_group": "P3_121", "property": "Seebeck coefficient against doping and temperature", "of": {"carriers": "electrons"}, "method": {"name": "Boltzmann equation at a constant relaxation time, on r²SCAN's bands with spin–orbit coupling", "program": "The DFT code and BoltzTraP2 26.3.1", "known_error": "In our only tests with gaps over 1 eV in r²SCAN, on three oxides and TiCoSb, whose gaps reach 2.2 eV, it fell short of all 14 measured coefficients, typically by a third."}, "notes": ["BoltzTraP2 interpolated the bands from 55 k-points that symmetry leaves distinct, and misses further points near the edges by about 3 meV.", "Each mass is that of one parabolic band with as many electrons and the same conductivity or Seebeck coefficient.", "The values without an axis are for grains of all orientations side by side.", "While one sign of carrier conducts, the coefficient depends on how the relaxation time changes with energy, and not on its length. The second set of values has scattering in proportion to the density of states, which in doped crystals missed measurements by more, nearly always falling short, and sometimes had the wrong sign.", "The highest power factor is sought among the dopings of 10¹⁷ to 10²¹ per cm³ that give the coefficient the carriers' own sign, and leave the Fermi level within 0.5 eV of the gap.", "Doping only moves the Fermi level in the static crystal's bands, which is crude at 10²¹ per cm³. Phonon drag and polarons are left out, and whether the crystal can be so doped or so heated isn't calculated.", "The remaining notes are on the crystal's structure and ground state.", "The gap in r²SCAN is typically 20 to 30% too narrow, by our tests."], "caution": "Some of these results are doubtful; see the notes after them.", "values": {"net_doping_per_cm3": [1e+18, 1e+19, 1e+20, 1e+21], "seebeck_coefficient_microvolt_per_K": {"300 K": [-374, -186, -56, null], "600 K": [-464, -270, -104, null], "900 K": [-518, -322, -144, null]}, "seebeck_coefficient_with_scattering_by_density_of_states_microvolt_per_K": {"300 K": [-324, -145, -33, null], "600 K": [-414, -222, -68, null], "900 K": [-466, -271, -99, null]}, "seebeck_coefficient_by_axis_microvolt_per_K": {"a": {"300 K": [-374, -186, -56, null], "600 K": [-465, -270, -105, null], "900 K": [-519, -323, -144, null]}, "c": {"300 K": [-374, -186, -55, null], "600 K": [-464, -270, -104, null], "900 K": [-518, -322, -143, null]}}, "conductivity_over_relaxation_time_1e18_per_ohm_m_s": {"300 K": [0.07, 0.69, 6.5, null], "600 K": [0.067, 0.67, 6.3, null], "900 K": [0.065, 0.64, 6.1, null]}, "conductivity_over_relaxation_time_by_axis_1e18_per_ohm_m_s": {"a": {"300 K": [0.067, 0.67, 6.2, null], "600 K": [0.065, 0.65, 6.1, null], "900 K": [0.063, 0.62, 6.0, null]}, "c": {"300 K": [0.075, 0.74, 6.9, null], "600 K": [0.072, 0.71, 6.7, null], "900 K": [0.069, 0.69, 6.5, null]}}, "fermi_level_above_the_conduction_band_bottom_eV": {"300 K": [-0.05, 0.03, 0.19, null], "600 K": [-0.15, -0.02, 0.18, null], "900 K": [-0.27, -0.09, 0.15, null]}, "conductivity_mass_in_electron_masses": {"300 K": [0.4, 0.41, 0.44, null], "600 K": [0.42, 0.42, 0.45, null], "900 K": [0.44, 0.44, 0.46, null]}, "seebeck_mass_in_electron_masses": {"300 K": [0.39, 0.4, 0.41, null], "600 K": [0.4, 0.4, 0.41, null], "900 K": [0.4, 0.41, 0.41, null]}, "highest_power_factor_over_relaxation_time_1e10_W_per_m_K2_s": {"300 K": 2.6, "600 K": 7.1, "900 K": 13}, "doping_at_that_power_factor_per_cm3": {"300 K": 2e+19, "600 K": 6e+19, "900 K": 1e+20}, "seebeck_coefficient_at_that_power_factor_microvolt_per_K": {"300 K": -132, "600 K": -135, "900 K": -136}, "gap_of_these_bands_eV": 2.84}, "structure": {"cell": {"a": 5.881, "c": 6.729}, "sites": [["Ba", "3a", 0.346, 0, "1/3"], ["Zn", "3b", 0.4162, 0, "5/6"], ["O", "6c", 0.1272, 0.7036, 0.9593]], "relaxed_in": "r²SCAN", "starting_structure": "a measured one from the Crystallography Open Database"}, "ground_state": {"method": "r²SCAN", "program": "dft", "energy_above_hull_meV_per_atom": 0, "magnetic_order": "none"}, "notes_on_the_results": {"notes": ["The bands have a gap of 2.84 eV, against a gap of 2.85 eV without spin–orbit coupling.", "Within 0.3 eV of their bottom, the conduction bands have minima at Γ (one valley).", "A null Seebeck coefficient at one doping is where the Fermi level would lie over 0.5 eV beyond the gap, which wasn't calculated."]}, "run_times": {"this_property": ["r²SCAN+SOC single point with band energies, 3 runs (12 atoms, 4×4×4 k-mesh): from 14 s (bands at 12 k-points) to 26 s (bands at 36 k-points) on 16 vCPUs (AMD EPYC), summing to 60 s.", "BoltzTraP2, band interpolation and Boltzmann transport (12 atoms, 26 bands, 55 irreducible k-points): 9 s on 4 vCPUs (AMD EPYC).", "BoltzTraP2, band interpolation and search for valleys (12 atoms, 26 bands, 55 irreducible k-points): 3 s on 4 vCPUs (AMD EPYC).", "Together these used 17 vCPU-minutes."]}}